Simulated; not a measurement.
{"formula": "Sr2RhZn3Sn4", "space_group": "P-4m2", "property": "Bader charges", "method": {"name": "r²SCAN, with Bader's analysis of the density", "program": "our DFT code", "known_error": "In our tests on over 100 crystals, our DFT code's and VASP's mean charges of an element differed by 0.01 e in the median, and by about 0.3 e at most, in perchlorates, where our DFT code's match a calculation with all the electrons."}, "notes": ["Sites are numbered by element in the order of the structure's list, and are given only where an element's atoms differ by 0.05 e or more.", "A Bader charge is not an oxidation state: in a salt it's usually smaller, and in an alloy it also counts how the atoms share the space.", "Our own script averages the atoms' charges, and gives any maximum of the density on a bond between two like atoms of a non-metal or metalloid to those atoms.", "Electrons between the atoms, as in an electride, count as an atom's unless the density has a maximum there.", "The values leave out spin–orbit coupling."], "values": {"mean_charges_e": {"Sr": 1.4, "Rh": -0.91, "Zn": -0.17, "Sn": -0.35}, "charges_of_unlike_sites_e": {"Zn1": -0.03, "Zn2": -0.24, "Sn1": -0.38, "Sn2": -0.38, "Sn3": -0.31}, "mean_basin_volumes_Å3": {"Sr": 20.3, "Rh": 24.6, "Zn": 19.5, "Sn": 28.5}}, "structure": {"cell": {"a": 4.63, "c": 11.092}, "sites": [["Sr", "2g", 0, 0.5, 0.2392], ["Rh", "1a", 0, 0, 0], ["Zn", "1b", 0.5, 0.5, 0], ["Zn", "2g", 0, 0.5, 0.6399], ["Sn", "1c", 0.5, 0.5, 0.5], ["Sn", "1d", 0, 0, 0.5], ["Sn", "2g", 0, 0.5, 0.8787]], "relaxed_in": "r²SCAN", "starting_structure": "a calculated one from the Alexandria database"}, "ground_state": {"method": "r²SCAN", "program": "our DFT code", "energy_above_hull_meV_per_atom": 94, "magnetic_order": "none"}, "run_times": {"this_property": ["Our DFT code, r²SCAN single point with Bader charges (10 atoms, 384 k-points): 42 s on 4 vCPUs (AMD EPYC)."]}}